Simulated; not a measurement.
{"formula": "MgPtIn", "space_group": "P-62m", "property": "optical response and colour of a metal", "method": {"name": "r²SCAN", "program": "dft", "known_error": "In our tests on 21 metals, its reflectance near 633 nm missed the measured one by 4 percentage points in the median, but by 19 to 28 in copper, TiN and AuAl₂, and in an earlier test by 38 in VN."}, "notes": ["The spectrum is that of independent particles, without local fields or spin–orbit coupling. The free electrons' damping isn't calculated, but taken as 0.1 eV. The transitions between bands are smeared by 0.1 eV, and their lifetimes, which would smooth peaks and dips, are left out.", "A reflectance is a flat surface's at normal incidence, and the colour is that of its mirror reflection in daylight. They and ε are means over polarisations. The film is free-standing and has that mean ε, and the sunlight is AM1.5G. The sphere is far smaller than the wavelength, and a value for a range is a mean over photon energy.", "The lowest plasmon is taken as the first energy at which ε₁ rises through zero with an ε₂ under 2, or under 5 if that zero is sharp. The strongest peak of energy loss can lie far higher. Over 8 eV ε₁ often grazes zero, so the plasmon can be many eV wide, and another zero could have counted. Its energy hasn't been tested against measurement."], "caution": "The crystal's structure or ground state is in some doubt; see the notes after the results.", "structure": {"cell": {"a": 7.254, "c": 3.699}, "sites": [["Mg", "3f", 0.2631, 0, 0], ["Pt", "1b", 0, 0, 0.5], ["Pt", "2c", "1/3", "2/3", 0], ["In", "3g", 0.6101, 0, 0.5]], "relaxed_in": "r²SCAN", "starting_structure": "a calculated one from the Alexandria database"}, "values": {"unscreened_plasma_energy_of_free_electrons_eV": 5.4, "least_unscreened_plasma_energy_over_polarisations_eV": 5.22, "polarisation_of_plasmon_and_onset": "none, as they are those of the mean ε", "lowest_plasmon_eV": 11.92, "interband_onset_eV": null, "reflectance_percent": {"450 nm": 62, "550 nm": 73, "633 nm": 75, "650 nm": 76}, "permittivity_at_633_nm": {"ε1": -17, "ε2": 16}, "interband_ε2": {"0.5 eV": 67, "0.75 eV": 91, "1 eV": 77, "1.25 eV": 41, "1.5 eV": 27, "2 eV": 15, "3 eV": 7.2, "5 eV": 6.7}, "plasmonic_quality_−ε1/ε2_at_633_nm": 1.1, "colour_CIELAB": {"L*": 88, "a*": -1, "b*": 8, "C*": 8}, "sunlight_absorbed_by_an_opaque_piece_percent": 26, "daylight_through_a_10_nm_film_percent": 27, "width_of_hyperbolic_range_eV": 0.0, "absorption_of_a_small_sphere_in_water_um2_per_um3": {"400 to 700 nm": 21, "700 to 1350 nm": 2.5}, "mean_interband_ε2_from_800_to_2500_nm": 63}, "ground_state": {"method": "r²SCAN", "program": "dft", "energy_above_hull_meV_per_atom": 51, "magnetic_order": "none"}, "notes_on_the_results": {"notes": ["The free electrons' plasma energy is 5.40 eV (5.5 across c and 5.2 along c). With the transitions between bands, the lowest plasmon lies at 11.92 eV, where the mean ε₁ rises through zero and ε₂, with the free electrons' part, is 1.4.", "Up to 8 eV, the mean ε₂ of the transitions between bands has a local peak of 93 at 0.8 eV. It is already over 1 at 0.3 eV, the lowest energy that is looked at, so no onset is given. A clear window, in which it stays under 1 just above the plasmon, is looked for only where the plasmon lies under 5 eV.", "At 633 nm, depending on the polarisation, it reflects 77% across c and 72% along c, a contrast of 5 points.", "The absorption of a small sphere of it in water has no strong, clear peak between 0.5 and 5 eV, but rises to 79 μm² per μm³ by 5 eV. The sphere's plasmon needs ε₁ near −3.5 and a small ε₂.", "From 0.61 eV to 0.84 eV, ε₁ is negative for one polarisation and positive for another. But to count as hyperbolic it has to be larger in size than ε₂ in both, and no such range is 0.05 eV wide. Within that stretch it comes nearest at 0.69 eV, where ε is −26 + 101i across c and 13 + 81i along c.", "The remaining notes are on the crystal's structure and ground state.", "Another structure of this formula, one from Alexandria in space group F-43m, lies 38 meV per atom below the crystal."]}, "run_times": {"this_property": ["r²SCAN single point with independent-particle optics (9 atoms, 432 k-points, 129 bands, k·p interpolation between the k-points): 2.1 min on 4 vCPUs (Intel Xeon)."]}}